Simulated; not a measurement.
{"formula": "Er", "space_group": "P6_3/mmc", "property": "relaxed structure and ground state", "method": {"name": "vdW-DF-cx", "program": "VASP 6.6.1", "in_general": "The crystal is relaxed with density functional theory in VASP, a plane-wave PAW code, using vdW-DF-cx, a nonlocal van der Waals functional, with spin. DFT starts from a learned potential's guess (PET-MAD or PET-OMat) where that lies near the starting structure, and from the starting structure too where the guess goes far. A few collinear magnetic orders are tried wherever a moment survives, and the relaxation keeps the starting symmetry unless such an order lowers it. All this is at 0 K, for perfectly ordered crystals, without zero-point energy, spin–orbit coupling or a Hubbard U. VASP gives the energies, forces and stresses, and our own optimiser moves the atoms and the cell, with the stress corrected for the finite cutoff.", "caveats": ["Holding 4f in the core can leave false steps in formation energy against La and Lu, which keep it in the valence. We haven't measured them in vdW-DF-cx. A frozen 4f shell overstates the lanthanides' contraction. In our r²SCAN tests against measured cells, insulators' volumes were typically 2% too large with Pr or Nd and 1 to 2% too small with Dy to Tm, against 0.5% too large with Y, La or Lu.", "Our PAW files hold the 4f electrons of Er in the core, as those of a trivalent ion, so its 4f moments and levels are left out unless a method treats that shell by name."]}, "notes": ["Er is calculated as trivalent, with its 4f electrons held in the core, so their moment and levels are left out.", "Holding 4f in the core can leave false steps in formation energy against La and Lu, which keep it in the valence. We haven't measured them in vdW-DF-cx. A frozen 4f shell overstates the lanthanides' contraction. In our r²SCAN tests against measured cells, insulators' volumes were typically 2% too large with Pr or Nd and 1 to 2% too small with Dy to Tm, against 0.5% too large with Y, La or Lu."], "values": {"volume_Å3_per_atom": 29.28, "density_g_per_cm3": 9.48, "formation_energy_eV_per_atom": 0.0, "band_gap_eV": 0.0, "magnetic_order_without_4f_moments": "none"}, "structure": {"cell": {"a": 3.519, "c": 5.46}, "sites": [["Er", "2c", "1/3", "2/3", 0.25]], "relaxed_in": "vdW-DF-cx", "starting_structure": "a measured one from the Crystallography Open Database", "before_relaxation": {"space_group": "P6_3/mmc", "cell": {"a": 3.559, "c": 5.587}, "sites": [["Er", "2c", "1/3", "2/3", 0.25]]}}, "measured": ["Measured at an unlisted temperature: a = 3.559 Å and c = 5.587 Å (Spedding et al., Acta Crystallographica, 1956; COD 9010995). The relaxed volume is 4.5% smaller."], "notes_on_the_results": {"notes": ["Relaxed Er: space group P6_3/mmc, 2 atoms in the primitive cell, 29.28 Å³ per atom, 9.48 g/cm³", "Neighbours: Er has 12 Er (6 at 3.40 and 6 at 3.52 Å) [anticuboctahedron].", "Formation energy: 0.000 eV per atom, from hcp Er (space group P6_3/mmc).", "Magnetism: no moments. No lower state came from starting with parallel or opposed spins. Er's 4f moment is left out, since its 4f electrons are held in the core.", "Band gap (vdW-DF-cx): none, so it is a metal. The density of states at the Fermi level, averaged over about 0.1 eV, is 1.66 per eV per atom."]}, "run_times": {"this_calculation": ["VASP, vdW-DF-cx single point, 7 runs (light settings): from 12 s (2 atoms, 1,008 k-points) to 51 s (4 atoms, 504 k-points, spin-polarised) on 16 vCPUs, summing to 3.0 min.", "The learned potential PET-OMat, finite-difference Hessian to precondition DFT's relaxation, 2 runs (2 atoms): 8 to 9 s each on 4 vCPUs (Intel Xeon).", "VASP, vdW-DF-cx relaxation, 2 runs (2 atoms): 47 s (968 k-points, 4 steps) and 47 s (2,250 k-points, 3 steps) on 16 vCPUs (AMD EPYC).", "VASP, vdW-DF-cx single point with band energies (2 atoms, 847 k-points, bands at 174 k-points): 30 s on 16 vCPUs (Intel Xeon).", "Together these used 83 vCPU-minutes."]}}